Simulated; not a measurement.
{"formula": "Ag6AuBi", "space_group": "P-6m2", "property": "Mössbauer parameters", "of": {"nucleus": "197Au"}, "method": {"name": "r²SCAN", "program": "dft", "known_error": "Those of linear gold(I) were 11 to 38% too small, and those of square-planar gold(III) up to 1.9 mm/s off, most of all where the measured one is near zero."}, "notes": ["Spin–orbit coupling is left out, which can move the gradients at and beside Au and Bi. In our tests it moved some heavy elements' by next to nothing, and Bi's in Bi₂Se₃ by over half."], "values": {"sites": {"Au": {"isomer_shift_mm_per_s": null, "quadrupole_splitting_mm_per_s": -0.55, "Vzz_1e21_V_per_m2": -5.15, "asymmetry": 0, "Vzz_axis": "along c"}}}, "structure": {"cell": {"a": 6.001, "c": 4.834}, "sites": [["Ag", "3j", 0.5081, 0.4919, 0], ["Ag", "3k", 0.8347, 0.1653, 0.5], ["Au", "1a", 0, 0, 0], ["Bi", "1d", "1/3", "2/3", 0.5]], "relaxed_in": "r²SCAN", "starting_structure": "a calculated one from the Alexandria database"}, "ground_state": {"method": "r²SCAN", "program": "dft", "energy_above_hull_meV_per_atom": 66, "magnetic_order": "none"}, "notes_on_the_results": {"notes": ["The parameters are for atoms at rest. Velocities are for the γ ray of 77.3 keV. The splitting has the sign of eQVzz, for the ground level's tabulated quadrupole moment Q of +547 mb (Stone, IAEA, INDC(NDS)-0833, 2021).", "At Au the isomer shift comes out as +1.58 mm/s.", "At Au, a coarser mesh of k-points changes the quadrupole splitting by 0.06 mm/s.", "By Löwdin's projections in the DFT code, Au's d orbitals hold 9.82 electrons, and dxy + dx²−y² − (dxz + dyz)/2 − dz² is 0.00, with z along the axis of Vzz. These counts move charge from anions to cations, so they compare only between sites with like neighbours, and to about 0.03 electron. A positive imbalance makes Vzz more positive, but uneven p orbitals, which aren't counted, often outweigh it.", "The isomer shift is against a source in Pt, from the density at the nucleus by a straight line that is fitted to the measured shifts of 12 sites. It misses those by nearly a fifth of their range, so the shift isn't given as a value."]}, "run_times": {"this_property": ["r²SCAN single point with electric field gradients (8 atoms, 3,332 k-points): 86 s on 4 vCPUs (Intel Xeon).", "r²SCAN single point with electric field gradients on a coarser k-mesh as a check (8 atoms, 1,573 k-points): 87 s on 4 vCPUs (Intel Xeon).", "r²SCAN single point (8 atoms, 640 k-points): 30 s on 4 vCPUs (Intel Xeon).", "Together these used 14 vCPU-minutes."]}}